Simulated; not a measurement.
{"formula": "KAgCrO4", "space_group": "P2_1/m", "property": "spin–orbit splittings at the band edges", "method": {"name": "r²SCAN with spin–orbit coupling", "program": "dft", "known_error": "In our tests on 11 semiconductors with no atom heavier than tellurium, r²SCAN's split-off energies were typically 5% under the measured ones (in Carrier and Wei, arXiv:cond-mat/0403409), while its gaps are usually too narrow, and its spin splittings have had only one test against measurement (Sakano et al., arXiv:1205.3005)."}, "notes": ["The bands, and so the gap, were made self-consistent with spin–orbit coupling, with no atom moved.", "The crystal has an inversion, which with time reversal keeps every level twofold, so no band's spins are split.", "Coordinates of k are in the reciprocal axes of the conventional cell.", "The remaining notes are on the crystal's structure and ground state.", "The gap in r²SCAN is typically 20 to 30% too narrow, by our tests."], "structure": {"cell": {"a": 5.695, "b": 6.165, "c": 7.09, "beta": 111.92}, "sites": [["K", "2e", 0.1992, 0.25, 0.4595], ["Ag", "2e", 0.4254, 0.25, 0.0501], ["Cr", "2e", 0.7814, 0.25, 0.8381], ["O", "2e", 0.0415, 0.25, 0.787], ["O", "2e", 0.8461, 0.25, 0.0844], ["O", "4f", 0.3909, 0.5335, 0.2623]], "relaxed_in": "r²SCAN", "starting_structure": "a calculated one from the Alexandria database"}, "values": {"r²SCAN_gap_without_the_coupling_eV": 1.94, "r²SCAN_gap_with_the_coupling_eV": 1.92, "valence_top_at": "near k = (0, 0.25, 0.5)", "conduction_bottom_at": "zone-boundary point k = (0.5, 0, −0.5)", "valence_spin_splitting_meV": 0, "valence_spin_splitting_coefficient_α_eV_Å": 0, "conduction_spin_splitting_meV": 0, "conduction_spin_splitting_coefficient_α_eV_Å": 0}, "ground_state": {"method": "r²SCAN", "program": "dft", "energy_above_hull_meV_per_atom": 41, "magnetic_order": "none"}, "notes_on_the_results": {"notes": ["Without the coupling, neither edge is a threefold level that lies clear of the other bands, so no split-off energy is given."]}, "run_times": {"this_property": ["r²SCAN+SOC single point with band energies (14 atoms, 48 k-points, with a search for the band edges over many further k-points): 21 s on 16 vCPUs (Intel Xeon)."]}}